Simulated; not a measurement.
{"formula": "Pb2PoS", "space_group": "R-3m", "property": "effective masses", "method": {"name": "r²SCAN+rVV10 without spin–orbit coupling or phonons, as the bare bands' conductivity masses, averaged over each edge's carriers at 300 K", "program": "The DFT code and BoltzTraP2 26.3.1", "known_error": "In our tests on two lead chalcogenides, of whose gaps spin–orbit coupling takes much, masses without it were about four times the measured ones or more."}, "notes": ["A carrier's mass is the harmonic mean over directions.", "The distance to the next band is the least at one k-point, among the states within 0.1 eV of the edge.", "Coordinates of k are in the reciprocal axes of the conventional cell.", "The remaining notes are on the crystal's structure and ground state.", "Nearly all the compounds of Po from which the hull is built are copies of like elements' compounds, so a missing competing phase is likelier than usual.", "Without spin–orbit coupling, the gap in r²SCAN+rVV10 of a compound of Pb, Bi or Po can be far wider than the real one, as it is in PbTe and Bi₂Te₃.", "With spin–orbit coupling a gap in r²SCAN+rVV10 is usually too narrow, so it needn't be nearer the real one than the gap without."], "caution": "Some of these results are doubtful; see the notes after them.", "structure": {"cell": {"a": 4.443, "c": 21.683}, "sites": [["Pb", "6c", 0, 0, 0.2392], ["Po", "3a", 0, 0, 0], ["S", "3b", 0, 0, 0.5]], "relaxed_in": "r²SCAN+rVV10", "starting_structure": "a guess, made by putting other elements into another crystal's structure, with its cell estimated from like compounds, by learned potentials and a fit to DFT's volumes"}, "values": {"electron_mass_mₑ": 0.14, "electron_masses_by_direction_mₑ": {"in the ab plane": 0.15, "along c": 0.12}, "electron_density_of_states_mass_mₑ": 0.29, "effective_density_of_conduction_states_at_300_K_per_cm3": 3.9e+18, "conduction_bottom_at": "zone-boundary point k = (0, 0.5, 1)", "distance_to_the_next_conduction_band_eV": 1.07, "hole_mass_mₑ": 0.16, "hole_masses_by_direction_mₑ": {"in the ab plane": 0.15, "along c": 0.18}, "hole_density_of_states_mass_mₑ": 0.22, "effective_density_of_valence_states_at_300_K_per_cm3": 2.6e+18, "valence_top_at": "Γ", "distance_to_the_next_valence_band_eV": 0.39}, "ground_state": {"method": "r²SCAN+rVV10", "program": "dft", "energy_above_hull_meV_per_atom": 39, "magnetic_order": "none"}, "notes_on_the_results": {"notes": ["Spin–orbit coupling, which is left out, takes much of HSE06's gap, so the real masses may be far from these, and even several times lighter.", "With spin–orbit coupling HSE06 leaves little or no gap, so the real crystal may be a semimetal without these band edges."]}, "run_times": {"this_property": ["r²SCAN+rVV10 single point with band energies, 4 runs (4 atoms, 196 k-points): from 16 s (bands at 58 k-points) to 31 s (bands at 264 k-points) on 4 vCPUs (Intel Xeon), summing to 1.8 min.", "r²SCAN+rVV10 single point with band energies, 2 runs (4 atoms, 196 k-points, bands at 320 k-points): 12 to 13 s each on 16 vCPUs (Intel Xeon).", "BoltzTraP2, band interpolation and Boltzmann transport (4 atoms, 4 bands, 836 irreducible k-points): 48 s on 4 vCPUs (AMD EPYC).", "Together these used 17 vCPU-minutes."]}}